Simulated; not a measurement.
{"material": "amorphous SiO₂/largely crystalline HfO₂ with an oxide layer of 75% Zr and 25% Pm", "family": "dipole layers between amorphous silica and largely crystalline hafnia", "design": {"dopant": "Zr", "codopant": "Pm", "share": 25}, "added_cations_1e14_per_cm2": {"Pm": 1.81, "Zr": 5.44}, "method": "Learned potentials made this structure. NEP89 quenched the two films, and PET-MAD relaxed them, and then, with every mass set to 25 u, melted the middle of the stack at 5000 K, held it at 3200 K for 4.5 ps, cooled it to 1400 K in 9 ps and then to 100 K, and relaxed it. r²SCAN in our DFT code at 500 eV (PAW, Γ point, dipole correction) then relaxed it for up to 12 steps, towards 0.12 eV/Å. Atoms tagged 0 stayed where the potentials put them, and those tagged 2 moved as one body. The undoped stacks' and crystalline oxides' values were calculated beforehand in our DFT code, with the same PAW files. A threshold shift is the vacuum step of a blank, which is the same stack with a layer of HfO₂, less this stack's. The learned potential is poor for open 4f shells, so it melted La in place of Pm, and only the DFT relaxation tells the two apart. There Pm is trivalent, with its 4f electrons held in the core, so their levels are left out of the gap.", "check_against_measurements": "This method missed its check: for six elements, differences between mean shifts were 0.32 V off, where 0.25 was allowed and predicting no change gives 0.44. That supports a large change's direction, and not its size. The other quantities are unchecked. No measured shift was compared for Pm. No measured shift was compared for Zr.", "limits": "There is no silicon channel, gate metal or fixed charge, and the layer was put at the interface by hand. The potentials have no explicit long-range electrostatics. PET-MAD's energies favour large dipoles more than r²SCAN's do, so it probably exaggerates differences between layers. The slab's free faces can set its gap. The melt's height is fixed by an assumed volume for each oxide, which the added thickness mostly repeats.", "note": "This is one small glass. Its step scatters from glass to glass by 0.6 to 1.2 V, depending on the layer, so only the mean of many is a prediction. A state's shares are as our DFT code divides it among the atoms, and another division would give other shares.", "caution": "Some of these results are doubtful; see the notes after them.", "zero_of_the_shifts": "The blank only adds HfO₂ to HfO₂, which should shift nothing, yet its vacuum step lies 0.26 ± 0.05 V from that of the stack with no layer, for an unknown cause. So the zero of these shifts is unsure by about that much, and those from the blank were mostly more negative than the measured ones. This layer's mean shift is negative from the blank and positive from the stack with no layer, so the calculation doesn't show which way it moves a threshold.", "threshold_shift_of_all_cells_V": {"mean": -0.224, "standard_error": 0.069, "cells": 126, "mean_from_the_stack_with_no_layer": 0.037}, "r2SCAN": {"vacuum_step_hafnia_less_silica_eV": -1.888, "slab_gap_eV": 3.561, "highest_filled_state_shares": {"Si": 0.02, "O": 0.95, "Hf": 0.0, "Pm": 0.01, "Zr": 0.02}, "lowest_empty_state_shares": {"Si": 0.0, "O": 0.41, "Hf": 0.58, "Pm": 0.0, "Zr": 0.0}, "threshold_shift_V": 0.415, "largest_force_left_eV_per_angstrom": 0.102, "dopants": {"Pm": {"effective_coordination_number": 5.16, "oxygen_bond_angstrom": 2.357, "share_of_its_oxygens_on_Si": 0.56, "share_of_its_oxygens_on_Hf": 0.22}, "Zr": {"effective_coordination_number": 5.42, "oxygen_bond_angstrom": 2.089, "share_of_its_oxygens_on_Si": 0.43, "share_of_its_oxygens_on_Hf": 0.5}}, "Si_O_Si_bridges": 40, "oxygens_on_one_Si": 16, "O_O_bonds": 0}, "structure_from_the_learned_potentials": {"cell_angstrom": [10.5, 10.5, 29.0], "elements": "Si Si O O O O O Si O O Si O O O Si O O O Si O O Si Si O O O O Si O O O O Si O Si O Si O Si O O O O O Si O Si Si Si O O Si Si O O O O O O Si O O O O O Si O Si Si O Si O O O O Hf O Hf Hf Hf O O O O O O Hf Hf Hf O O O Hf Hf Hf O O O O O Hf O O O O Hf Hf O O Hf O Hf O O O Hf Hf O O O Hf Hf O O Hf O Hf Hf O Hf O Hf O O O O O O O O O O O O O O Pm Zr O O O O O Zr O O O O Zr Zr O Zr O O Zr O Pm", "tags": "00011101010000001100100100011011000111101101111110000000010110110001011022212212211211211212211211212222111122221212121212111122212211111111222211111111111111111111111", "positions_angstrom": [[7.484, 8.54, 6.294], [7.099, 0.85, 6.282], [1.597, 6.34, 5.952], [4.998, 0.952, 13.358], [2.889, 4.229, 12.292], [8.067, 1.108, 11.722], [4.735, 9.194, 8.96], [2.741, 8.225, 11.823], [6.748, 2.186, 5.416], [8.149, 4.868, 11.888], [2.865, 2.581, 6.419], [6.34, 3.605, 7.526], [8.898, 7.745, 6.34], [1.711, 3.65, 5.982], [1.023, 4.974, 6.593], [5.766, 0.5, 7.182], [3.46, 6.757, 11.782], [7.665, 9.15, 11.552], [5.43, 6.338, 6.057], [4.28, 2.982, 5.779], [5.682, 5.601, 12.351], [6.027, 9.98, 8.432], [9.657, 0.68, 8.113], [7.081, 7.777, 13.905], [5.428, 6.012, 7.672], [2.886, 7.628, 7.908], [1.308, 4.886, 8.195], [2.861, 5.361, 11.144], [9.796, 7.159, 10.9], [9.919, 5.189, 6.401], [6.653, 0.236, 9.696], [10.124, 6.098, 13.326], [6.574, 5.019, 8.309], [10.076, 2.051, 8.907], [5.82, 3.424, 5.986], [1.574, 3.09, 10.043], [3.987, 10.314, 13.904], [1.718, 8.997, 15.895], [10.31, 7.428, 12.418], [6.456, 7.503, 5.628], [3.678, 9.138, 12.78], [9.845, 4.627, 9.748], [7.07, 8.876, 7.842], [1.406, 5.909, 10.617], [6.603, 4.589, 11.514], [6.45, 4.785, 9.885], [7.861, 8.98, 13.16], [2.025, 7.432, 16.288], [7.979, 10.465, 10.591], [3.097, 2.569, 8.018], [2.08, 8.963, 5.822], [1.762, 10.338, 6.653], [2.645, 7.499, 6.304], [8.332, 1.097, 7.302], [2.472, 10.2, 8.096], [7.482, 9.965, 5.482], [10.321, 6.966, 8.352], [2.569, 8.792, 10.323], [4.007, 6.961, 5.614], [10.493, 6.139, 9.81], [0.95, 7.216, 17.519], [2.395, 1.121, 5.898], [9.195, 10.277, 9.453], [3.511, 4.741, 9.755], [0.201, 0.15, 6.982], [9.241, 6.435, 7.231], [7.943, 5.784, 7.922], [10.446, 3.122, 10.062], [3.154, 8.936, 8.83], [1.286, 8.082, 12.49], [2.452, 3.823, 8.927], [5.884, 4.93, 5.33], [5.557, 4.198, 21.654], [5.559, 7.699, 21.647], [8.084, 0.705, 21.848], [8.009, 7.842, 18.966], [8.081, 7.703, 21.845], [4.3, 0.699, 23.231], [3.95, 2.755, 16.798], [9.55, 4.201, 23.243], [2.83, 7.696, 21.838], [3.15, 8.046, 18.816], [1.669, 5.926, 20.066], [0.31, 0.712, 21.65], [9.476, 2.423, 19.99], [4.285, 5.307, 19.472], [4.302, 4.197, 23.237], [10.039, 0.586, 19.536], [7.976, 0.111, 16.344], [5.59, 2.451, 23.611], [7.986, 4.211, 18.326], [0.306, 4.199, 21.66], [9.55, 7.702, 23.232], [4.692, 7.244, 19.714], [9.6, 4.318, 19.552], [3.151, 2.445, 23.666], [2.886, 4.388, 17.305], [3.32, 0.627, 17.198], [0.342, 9.454, 23.594], [8.327, 0.641, 18.337], [1.718, 9.45, 22.127], [0.308, 7.698, 21.649], [2.834, 0.702, 21.841], [3.151, 9.447, 23.652], [4.128, 3.51, 14.882], [2.781, 0.773, 19.253], [6.056, 4.18, 19.247], [6.983, 5.511, 15.477], [8.4, 5.957, 23.665], [9.554, 0.703, 23.234], [5.561, 0.709, 21.652], [1.714, 2.449, 22.14], [0.911, 3.691, 14.137], [5.59, 9.45, 23.599], [1.951, 2.464, 15.977], [6.966, 5.951, 22.136], [6.362, 0.525, 19.271], [8.082, 4.202, 21.857], [9.525, 4.674, 16.032], [3.152, 5.952, 23.662], [0.837, 7.737, 19.417], [6.969, 9.454, 22.135], [1.813, 2.417, 20.08], [9.445, 8.516, 13.304], [1.338, 0.446, 16.084], [4.485, 10.211, 19.338], [4.299, 7.696, 23.226], [1.714, 5.946, 22.139], [8.403, 9.452, 23.663], [2.505, 4.204, 19.28], [0.341, 5.954, 23.611], [6.966, 2.453, 22.142], [1.575, 9.679, 20.045], [7.651, 10.276, 14.136], [6.771, 6.062, 19.961], [4.57, 9.554, 15.2], [9.487, 6.469, 19.365], [0.598, 4.138, 18.297], [7.065, 9.345, 20.059], [1.532, 6.18, 15.353], [8.402, 2.452, 23.67], [5.59, 5.95, 23.603], [0.342, 2.449, 23.614], [2.831, 4.198, 21.854], [6.201, 3.096, 12.03], [6.637, 2.42, 19.999], [8.911, 6.924, 15.381], [9.577, 4.109, 12.992], [9.65, 9.023, 19.419], [3.988, 2.592, 18.906], [5.805, 7.83, 18.222], [9.897, 0.468, 15.872], [7.084, 1.833, 15.757], [4.418, 9.162, 17.232], [8.242, 8.456, 17.042], [2.584, 0.703, 14.186], [3.652, 7.345, 16.319], [5.72, 3.714, 17.289], [7.606, 3.788, 16.2], [6.928, 1.741, 13.273], [8.212, 3.203, 14.102], [2.695, 2.856, 13.75], [10.155, 2.813, 11.606], [0.955, 0.744, 18.123], [1.019, 4.386, 16.157], [6.093, 10.405, 17.356], [5.155, 6.47, 14.237]]}, "structure_after_r2SCAN": {"cell_angstrom": [10.5, 10.5, 29.0], "elements": "Si Si O O O O O Si O O Si O O O Si O O O Si O O Si Si O O O O Si O O O O Si O Si O Si O Si O O O O O Si O Si Si Si O O Si Si O O O O O O Si O O O O O Si O Si Si O Si O O O O Hf O Hf Hf Hf O O O O O O Hf Hf Hf O O O Hf Hf Hf O O O O O Hf O O O O Hf Hf O O Hf O Hf O O O Hf Hf O O O Hf Hf O O Hf O Hf Hf O Hf O Hf O O O O O O O O O O O O O O Pm Zr O O O O O Zr O O O O Zr Zr O Zr O O Zr O Pm", "tags": "00011101010000001100100100011011000111101101111110000000010110110001011022212212211211211212211211212222111122221212121212111122212211111111222211111111111111111111111", "positions_angstrom": [[7.484, 8.54, 6.294], [7.099, 0.85, 6.282], [1.597, 6.34, 5.952], [4.879, 1.127, 13.139], [2.874, 4.241, 12.17], [8.198, 0.882, 11.718], [4.735, 9.194, 8.96], [2.665, 8.259, 11.771], [6.748, 2.186, 5.416], [8.057, 5.059, 12.044], [2.865, 2.581, 6.419], [6.34, 3.605, 7.526], [8.898, 7.745, 6.34], [1.711, 3.65, 5.982], [1.023, 4.974, 6.593], [5.766, 0.5, 7.182], [3.416, 6.808, 11.826], [7.527, 8.987, 11.339], [5.43, 6.338, 6.057], [4.28, 2.982, 5.779], [5.412, 5.331, 12.136], [6.027, 9.98, 8.432], [9.657, 0.68, 8.113], [6.786, 7.565, 13.628], [5.428, 6.012, 7.672], [2.886, 7.628, 7.908], [1.308, 4.886, 8.195], [2.92, 5.418, 11.082], [9.816, 7.172, 10.866], [9.919, 5.189, 6.401], [6.679, 0.27, 9.661], [10.197, 6.111, 13.297], [6.574, 5.019, 8.309], [10.076, 2.051, 8.907], [5.82, 3.424, 5.986], [1.578, 3.101, 10.04], [3.948, 10.404, 13.637], [1.86, 8.941, 15.795], [10.287, 7.44, 12.386], [6.456, 7.503, 5.628], [3.668, 9.257, 12.526], [9.864, 4.648, 9.798], [7.07, 8.876, 7.842], [1.455, 5.968, 10.569], [6.624, 4.545, 11.469], [6.555, 4.763, 9.862], [7.611, 8.775, 12.945], [2.199, 7.33, 15.925], [7.995, 10.352, 10.513], [3.097, 2.569, 8.018], [2.08, 8.963, 5.822], [1.762, 10.338, 6.653], [2.645, 7.499, 6.304], [8.332, 1.097, 7.302], [2.472, 10.2, 8.096], [7.482, 9.965, 5.482], [10.321, 6.966, 8.352], [2.463, 8.746, 10.257], [4.007, 6.961, 5.614], [10.528, 6.156, 9.792], [1.087, 6.82, 17.049], [2.395, 1.121, 5.898], [9.218, 10.21, 9.395], [3.536, 4.774, 9.689], [0.201, 0.15, 6.982], [9.241, 6.435, 7.231], [7.943, 5.784, 7.922], [10.451, 3.124, 10.043], [3.154, 8.936, 8.83], [1.217, 8.201, 12.493], [2.459, 3.826, 8.918], [5.884, 4.93, 5.33], [5.588, 4.132, 21.253], [5.591, 7.632, 21.247], [8.116, 0.638, 21.448], [8.029, 7.746, 18.592], [8.113, 7.636, 21.444], [4.332, 0.632, 22.831], [3.962, 2.709, 16.492], [9.582, 4.134, 22.843], [2.862, 7.629, 21.438], [3.096, 7.94, 18.415], [1.687, 5.868, 19.684], [0.341, 0.645, 21.249], [9.486, 2.347, 19.622], [4.326, 5.258, 19.113], [4.333, 4.13, 22.836], [10.032, 0.51, 19.154], [7.98, -0.055, 16.009], [5.622, 2.384, 23.21], [8.025, 4.14, 17.994], [0.337, 4.132, 21.26], [9.582, 7.635, 22.832], [4.668, 7.204, 19.327], [9.654, 4.237, 19.19], [3.182, 2.378, 23.265], [2.953, 4.378, 16.986], [3.325, 0.622, 16.888], [0.373, 9.386, 23.194], [8.333, 0.56, 17.987], [1.75, 9.382, 21.726], [0.34, 7.631, 21.249], [2.866, 0.635, 21.44], [3.183, 9.38, 23.252], [4.149, 3.59, 14.624], [2.78, 0.708, 18.912], [6.093, 4.12, 18.899], [6.843, 5.286, 15.201], [8.432, 5.89, 23.264], [9.585, 0.636, 22.834], [5.592, 0.642, 21.251], [1.746, 2.382, 21.739], [0.928, 3.71, 13.918], [5.621, 9.383, 23.198], [1.97, 2.464, 15.686], [6.998, 5.884, 21.736], [6.367, 0.455, 18.92], [8.113, 4.135, 21.456], [9.524, 4.703, 15.661], [3.183, 5.885, 23.262], [0.884, 7.632, 18.941], [7.0, 9.386, 21.735], [1.822, 2.359, 19.707], [9.214, 8.384, 13.213], [1.336, 0.418, 15.769], [4.481, 10.119, 18.983], [4.33, 7.629, 22.826], [1.745, 5.879, 21.738], [8.434, 9.385, 23.262], [2.541, 4.148, 18.926], [0.372, 5.887, 23.21], [6.998, 2.386, 21.741], [1.598, 9.597, 19.649], [7.406, 10.06, 13.942], [6.833, 6.006, 19.582], [4.541, 9.69, 14.932], [9.541, 6.389, 18.93], [0.636, 4.058, 17.938], [7.118, 9.284, 19.676], [1.964, 6.107, 14.861], [8.434, 2.384, 23.27], [5.621, 5.883, 23.203], [0.374, 2.382, 23.213], [2.862, 4.131, 21.454], [6.452, 2.979, 11.84], [6.664, 2.352, 19.628], [8.563, 6.755, 14.983], [9.592, 4.118, 12.912], [9.702, 8.92, 18.953], [3.997, 2.548, 18.583], [5.808, 7.777, 17.888], [9.902, 0.345, 15.529], [7.081, 1.686, 15.453], [4.413, 9.165, 16.864], [8.236, 8.32, 16.644], [2.488, 0.677, 13.917], [3.838, 7.323, 15.967], [5.771, 3.554, 16.987], [7.652, 3.639, 15.919], [6.967, 1.618, 13.138], [8.286, 3.062, 13.935], [2.704, 2.826, 13.526], [10.079, 2.777, 11.555], [0.948, 0.719, 17.781], [1.076, 4.524, 15.846], [6.117, 10.312, 17.034], [4.935, 6.034, 14.099]]}, "notes_on_the_results": {"known_limit": "Where our DFT code holds a lanthanide's 4f shell in the core, it uses pslibrary's PAW files with an added f projector. That projector was set by agreement with VASP, so a repeat in VASP isn't wholly independent. "}, "run_times": ["melt and quench of 2 cells with the learned potential PET-MAD, 64 runs (167 atoms): 2,367 to 5,759 s each on 4 vCPUs (AMD EPYC, Intel Xeon).", "r²SCAN relaxation in our DFT code, 127 runs (167 atoms): 127 to 958 s each on 16 vCPUs (AMD EPYC, Intel Xeon).", "HSE06 single point in our DFT code, 4 runs (167 atoms): 510 to 1,216 s each on 16 vCPUs (AMD EPYC, Intel Xeon)."]}